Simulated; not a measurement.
{"formula": "TlInP2S7", "space_group": "C2", "property": "relaxed structure and formation energy", "method": {"name": "r²SCAN+rVV10", "program": "our DFT code"}, "notes": ["The values with spin–orbit coupling rest on a further run, with no atom moved. All the others leave it out. In our tests on six compounds, our DFT code and VASP differed by 0.01 eV per atom on average in the coupling's effect on the formation energy.", "The hull is built from a list of measured and predicted phases of these elements, in the same method. Most of those were relaxed by a learned potential and then loosely by DFT, which in a few left the potential's cell as it was.", "Without spin–orbit coupling, which lowers free atoms of Tl, Pb, Bi and Po, the cohesive energy is too high.", "A label such as S1 counts that element's sites, in the structure's order.", "Our list of phases has no other structure of this formula, so none was compared.", "The gap in r²SCAN+rVV10 is typically 20 to 30% too narrow, by our tests."], "values": {"formation_energy_eV_per_atom": -0.458, "energy_above_hull_meV_per_atom": 2, "cohesive_energy_eV_per_atom": 3.52, "band_gap_eV": 2.22, "gap_is_direct": false, "least_direct_gap_eV": 2.36, "density_g_per_cm3": 3.76, "volume_Å3_per_atom": 24.33, "magnetic_order": "none", "formation_energy_with_spin_orbit_eV_per_atom": -0.441, "band_gap_with_spin_orbit_eV": 2.18, "least_direct_gap_with_spin_orbit_eV": 2.32, "dimensions_of_bonding": 3, "is_polar": true, "nearest_neighbours_Å": {"P–S": 2.01, "In–S": 2.6, "Tl–S": 3.38}, "neighbours": {"Tl": "8 S (4 at 3.38, 2 at 3.51 and 2 at 3.52 Å) [2 more S at 4.06 Å]", "In": "6 S (4 at 2.60 and 2 at 2.69 Å) [InS₆ octahedron, angles 78 to 106°]", "P": "4 S at 2.01 to 2.15 Å", "S1": "2 P at 2.15 Å (109° apart) and 2 Tl at 3.38 Å", "S2, S3 and S4": "1 P at 2.01 to 2.03 Å, 1 In at 2.60 to 2.69 Å (P–S–In 84 to 110°) and 1 Tl at 3.38 to 3.52 Å"}, "lowest_mixture_of_other_formulas": [{"formula": "TlInP2S6", "space_group": "P-1", "share_of_atoms": 0.909, "formation_energy_eV_per_atom": -0.507, "structure_is_from": "OQMD"}, {"formula": "S", "share_of_atoms": 0.091}], "energy_above_that_mixture_meV_per_atom": 2}, "structure": {"cell": {"a": 8.727, "b": 9.953, "c": 6.213, "beta": 97.35}, "sites": [["Tl", "2a", 0, 0, 0], ["In", "2b", 0, 0.5977, 0.5], ["P", "4c", 0.1982, 0.2588, 0.5914], ["S", "2b", 0, 0.133, 0.5], ["S", "4c", 0.1419, 0.4209, 0.7606], ["S", "4c", 0.174, 0.6358, 0.1959], ["S", "4c", 0.1969, 0.7873, 0.6747]], "relaxed_in": "r²SCAN+rVV10", "before_relaxation": {"source": "a guess, made by putting other elements into another crystal's structure, and relaxing or resizing it with learned potentials", "space_group": "C2", "cell": {"a": 8.764, "b": 10.061, "c": 6.363, "beta": 97.91}, "sites": [["Tl", "2a", 0, 0, 0], ["In", "2b", 0, 0.5925, 0.5], ["P", "4c", 0.1987, 0.2526, 0.5881], ["S", "2b", 0, 0.1295, 0.5], ["S", "4c", 0.1468, 0.4151, 0.7508], ["S", "4c", 0.1731, 0.6311, 0.2028], ["S", "4c", 0.1988, 0.778, 0.6733]]}}, "notes_on_the_results": {"notes": ["DFT reaches this structure both by itself and after a learned potential has taken the relaxation's first steps. No distortion of lower symmetry was looked for, except any that an order of spins or orbitals brings, so the crystal may be unstable against one.", "Through its 8 S, Tl shares edges with 2 P, and corners with 2 Tl, 6 In and 6 P. Through its 6 S, In shares edges with 2 P, and corners with 6 Tl and 2 P. Through its 4 S, P shares edges with 1 Tl and 1 In, and corners with 3 Tl, 1 In and 1 P (P–S–P 109°).", "The formation energy is relative to hcp Tl, fcc In, black P (measured enthalpies usually start from red P or else from white P, which lies higher) and orthorhombic S₈.", "The relaxed crystal is itself among the listed phases, one built by analogy with a form of CsInP₂S₇.", "No moments survive from a start with parallel spins.", "The band gap is indirect, from a point near k = (0.25, 0, −0.5) to Γ. The least direct gap lies at Γ. Here k is in the reciprocal axes of the conventional cell."], "on_the_method": {"known_error": "On compounds with a large volume per atom in our tests, it missed measured formation enthalpies by 0.06 eV per atom and volumes by 1.7% on average. Its competing phases and elements may have used any of our builds. Put on one zero, their energies agreed within 0.13 meV per atom in nine of ten, but about one magnetic run in fifty ended in another state."}}, "run_times": {"relaxation_and_ground_state": ["The learned potential PET-MAD, first guess at the structure, which DFT may not use (11 atoms): 12 s on 4 vCPUs (AMD EPYC).", "Our DFT code, r²SCAN+rVV10 single point, 3 runs (11 atoms): from 5 s (24 k-points) to 16 s (36 k-points, spin-polarised) on 4 vCPUs, summing to 37 s.", "Our DFT code, r²SCAN+rVV10 relaxation, 2 runs (11 atoms): 10 s (36 k-points, 9 steps) and 14 s (150 k-points, 2 steps) on 16 vCPUs (Intel Xeon).", "Our DFT code, r²SCAN+rVV10 relaxation (11 atoms, 24 k-points, 6 steps): 15 s on 4 vCPUs (Intel Xeon).", "Our DFT code, r²SCAN+rVV10 single point with band energies (11 atoms, 36 k-points, bands at 101 k-points): 9 s on 16 vCPUs (Intel Xeon).", "Our DFT code, r²SCAN+rVV10 single point with band energies (11 atoms, 36 k-points, bands at 24 k-points): 8 s on 4 vCPUs (Intel Xeon).", "Our DFT code, r²SCAN+rVV10+SOC single point with band energies (11 atoms, 24 k-points, bands at 13 k-points): 11 s on 16 vCPUs (Intel Xeon).", "Together these used 17 vCPU-minutes."]}}